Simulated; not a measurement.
{"formula": "SrNi2Si", "space_group": "P6_3/mmc", "property": "optical response and colour of a metal", "method": {"name": "r²SCAN", "program": "dft", "known_error": "In our tests on 21 metals, its reflectance near 633 nm missed the measured one by 4 percentage points in the median, but by 19 to 28 in copper, TiN and AuAl₂, and in an earlier test by 38 in VN."}, "notes": ["The spectrum is that of independent particles, without local fields or spin–orbit coupling. The free electrons' damping isn't calculated, but taken as 0.1 eV. The transitions between bands are smeared by 0.1 eV, and their lifetimes, which would smooth peaks and dips, are left out.", "A reflectance is a flat surface's at normal incidence, and the colour is that of its mirror reflection in daylight. They and ε are means over polarisations. The film is free-standing and has that mean ε, and the sunlight is AM1.5G. The sphere is far smaller than the wavelength, and a value for a range is a mean over photon energy. The dip is the lowest clear local minimum from 390 to 750 nm, and its place is only rough.", "The lowest plasmon is taken as the first energy at which ε₁ rises through zero with an ε₂ under 2, or under 5 if that zero is sharp. The strongest peak of energy loss can lie far higher."], "structure": {"cell": {"a": 4.007, "c": 10.517}, "sites": [["Sr", "2c", "1/3", "2/3", 0.25], ["Ni", "4f", "1/3", "2/3", 0.533], ["Si", "2a", 0, 0, 0]], "relaxed_in": "r²SCAN", "starting_structure": "a calculated one from the Alexandria database"}, "values": {"unscreened_plasma_energy_of_free_electrons_eV": 5.46, "least_unscreened_plasma_energy_over_polarisations_eV": 1.57, "polarisation_of_plasmon_and_onset": "across c", "lowest_plasmon_eV": 4.09, "interband_onset_eV": null, "width_of_clear_window_above_plasmon_eV": 0.0, "reflectance_percent": {"450 nm": 48, "550 nm": 48, "633 nm": 47, "650 nm": 49}, "permittivity_at_633_nm": {"ε1": -0.47, "ε2": 10}, "dip_in_reflectance": {"wavelength_nm": 600, "reflectance_percent": 45}, "interband_ε2": {"0.5 eV": 5.6, "0.75 eV": 3.4, "1 eV": 4.4, "1.25 eV": 9.2, "1.5 eV": 13, "2 eV": 10, "3 eV": 7.0, "5 eV": 4.5}, "plasmonic_quality_−ε1/ε2_at_633_nm": 0.04, "colour_CIELAB": {"L*": 74, "a*": -2, "b*": 0, "C*": 2}, "sunlight_absorbed_by_an_opaque_piece_percent": 42, "daylight_through_a_10_nm_film_percent": 37, "width_of_hyperbolic_range_eV": 0.95, "absorption_of_a_small_sphere_in_water_um2_per_um3": {"400 to 700 nm": 27, "700 to 1350 nm": 6.4}, "mean_interband_ε2_from_800_to_2500_nm": 6.9}, "ground_state": {"method": "r²SCAN", "program": "dft", "energy_above_hull_meV_per_atom": 13, "magnetic_order": "none"}, "notes_on_the_results": {"notes": ["The free electrons' plasma energy is 5.46 eV (6.6 across c and 1.6 along c). The plasmon is given for light polarised across c, where the crystal conducts best. With the transitions between bands, the lowest plasmon lies at 4.09 eV, where that polarisation's ε₁ rises through zero and ε₂, with the free electrons' part, is 3.3. With such a loss a zero counts only if its width is under a fifth of its energy, and this one's width is 0.75 eV. By axis, the lowest plasmons are: 4.09 eV across c and none under 8 eV (a zero at 0.38 eV is too damped) along c.", "Up to 8 eV, the mean ε₂ of the transitions between bands has local peaks of 13 at 1.5 eV, 5.4 at 4.7 eV and 5.2 at 6.7 eV. For light polarised across c, the ε₂ of the transitions between bands is already over 1 at 0.3 eV, the lowest energy that is looked at, so no onset is given. It is over 1 at the plasmon, so no clear window, in which it would stay under 1, opens there.", "At 633 nm, by axis, ε is −3.1 + 8.7i across c and 4.8 + 14i along c. Depending on the polarisation, it reflects 49% across c and 43% along c, a contrast of 6 points.", "Between 0.5 and 5 eV, a small sphere of it in water absorbs with its most prominent peak at 3.88 eV, where its cross-section for each volume is 71 μm² per μm³ and ε is −1.4 + 3.9i for the polarisation that absorbs most. The sphere's plasmon needs ε₁ near −3.5 and a small ε₂.", "From 0.45 eV to 1.40 eV the crystal is hyperbolic: ε₁ is negative for one polarisation and positive for another, and in both larger in size than ε₂. The loss matters least at 0.69 eV, where ε is −81 + 18i across c and 11 + 1.6i along c. Its lower end is set by the positive ε₁, and just beyond it ε is 3.7 + 4.0i along c. Its upper end is set by the positive ε₁, and just beyond it ε is 21 + 22i along c.", "The remaining notes are on the crystal's structure and ground state.", "The crystal lies 13 meV per atom above another structure of this formula, one from OQMD in space group Pmmn."]}, "run_times": {"this_property": ["r²SCAN single point with independent-particle optics (8 atoms, 484 k-points, 126 bands, k·p interpolation between the k-points): 2.6 min on 4 vCPUs (Intel Xeon)."]}}